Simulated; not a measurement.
{"formula": "Rb3KPo2", "space_group": "P-4m2", "property": "effective masses", "method": {"name": "r²SCAN+rVV10 without spin–orbit coupling or phonons, as the bare bands' conductivity masses, averaged over each edge's carriers at 300 K", "program": "The DFT code and BoltzTraP2 26.3.1"}, "notes": ["A carrier's mass is the harmonic mean over directions.", "The distance to the next band is the least at one k-point, among the states within 0.1 eV of the edge.", "A density-of-states mass gives the effective density of states at 300 K, and can lie under the conductivity mass where a band isn't parabolic.", "Spin–orbit coupling on its heavy atoms can change the masses markedly.", "The remaining notes are on the crystal's structure and ground state.", "Nearly all the compounds of Po from which the hull is built are copies of like elements' compounds, so a missing competing phase is likelier than usual.", "Without spin–orbit coupling, the gap in r²SCAN+rVV10 of a compound of Pb, Bi or Po can be far wider than the real one, as it is in PbTe and Bi₂Te₃.", "With spin–orbit coupling a gap in r²SCAN+rVV10 is usually too narrow, so it needn't be nearer the real one than the gap without."], "caution": "Some of these results are doubtful; see the notes after them.", "structure": {"cell": {"a": 6.06, "c": 8.567}, "sites": [["Rb", "1a", 0, 0, 0], ["Rb", "1b", 0.5, 0.5, 0], ["Rb", "1c", 0.5, 0.5, 0.5], ["K", "1d", 0, 0, 0.5], ["Po", "2g", 0, 0.5, 0.2557]], "relaxed_in": "r²SCAN+rVV10", "starting_structure": "a guess, made by putting other elements into another crystal's structure, with its cell estimated from like compounds, by learned potentials and a fit to DFT's volumes"}, "values": {"electron_mass_mₑ": 0.28, "electron_density_of_states_mass_mₑ": 0.27, "effective_density_of_conduction_states_at_300_K_per_cm3": 3.5e+18, "conduction_bottom_at": "Γ", "distance_to_the_next_conduction_band_eV": 1.04, "hole_mass_mₑ": 14, "hole_masses_by_direction_mₑ": {"in the ab plane": 18, "along c": 9.4}, "hole_density_of_states_mass_mₑ": 9.6, "effective_density_of_valence_states_at_300_K_per_cm3": 7.5e+20, "valence_top_at": "M", "distance_to_the_next_valence_band_eV": 0.0}, "ground_state": {"method": "r²SCAN+rVV10", "program": "dft", "energy_above_hull_meV_per_atom": 24, "magnetic_order": "none"}, "notes_on_the_results": {"on_the_method": {"known_error": "We have no test on bands as narrow as its holes', whose masses depend strongly on the functional, and whose real carriers often hop as small polarons."}}, "run_times": {"this_property": ["r²SCAN+rVV10 single point with band energies, 2 runs (6 atoms, 36 k-points): 26 s (bands at 17 k-points) and 36 s (bands at 30 k-points) on 4 vCPUs (Intel Xeon).", "r²SCAN+rVV10 single point with band energies, 4 runs (6 atoms, 36 k-points): from 15 s (bands at 149 k-points) to 55 s (bands at 320 k-points) on 16 vCPUs, summing to 2.4 min.", "BoltzTraP2, band interpolation and Boltzmann transport (6 atoms, 6 bands, 363 irreducible k-points): 14 s on 4 vCPUs (AMD EPYC).", "Together these used 43 vCPU-minutes."]}}